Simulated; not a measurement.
{"formula": "Sc6As2TeSe3", "space_group": "C2/m", "property": "optical response and colour of a metal", "method": {"name": "r²SCAN", "program": "dft", "known_error": "In our tests on 21 metals, its reflectance near 633 nm missed the measured one by 4 percentage points in the median, but by 19 to 28 in copper, TiN and AuAl₂, and in an earlier test by 38 in VN."}, "notes": ["The spectrum is that of independent particles, without local fields or spin–orbit coupling. The free electrons' damping isn't calculated, but taken as 0.1 eV. The transitions between bands are smeared by 0.1 eV, and their lifetimes, which would smooth peaks and dips, are left out.", "A reflectance is a flat surface's at normal incidence, and the colour is that of its mirror reflection in daylight. They and ε are means over polarisations. The film is free-standing and has that mean ε, and the sunlight is AM1.5G. The sphere is far smaller than the wavelength, and a value for a range is a mean over photon energy. The dip is the lowest clear local minimum from 390 to 750 nm, and its place is only rough.", "The lowest plasmon is taken as the first energy at which ε₁ rises through zero with an ε₂ under 2, or under 5 if that zero is sharp. The strongest peak of energy loss can lie far higher. Over 8 eV ε₁ often grazes zero, so the plasmon can be many eV wide, and another zero could have counted. Its energy hasn't been tested against measurement."], "values": {"unscreened_plasma_energy_of_free_electrons_eV": 2.98, "least_unscreened_plasma_energy_over_polarisations_eV": 2.18, "polarisation_of_plasmon_and_onset": "in the direction in which the crystal conducts best", "lowest_plasmon_eV": 17.74, "interband_onset_eV": null, "reflectance_percent": {"450 nm": 28, "550 nm": 23, "633 nm": 19, "650 nm": 19}, "permittivity_at_633_nm": {"ε1": 3.1, "ε2": 3.7}, "dip_in_reflectance": {"wavelength_nm": 650, "reflectance_percent": 19}, "interband_ε2": {"0.5 eV": 72, "0.75 eV": 25, "1 eV": 8.9, "1.25 eV": 6.4, "1.5 eV": 4.7, "2 eV": 3.6, "3 eV": 6.4, "5 eV": 9.0}, "colour_CIELAB": {"L*": 55, "a*": -3, "b*": -8, "C*": 9}, "sunlight_absorbed_by_an_opaque_piece_percent": 56, "daylight_through_a_10_nm_film_percent": 63, "width_of_hyperbolic_range_eV": 0.0, "absorption_of_a_small_sphere_in_water_um2_per_um3": {"400 to 700 nm": 13, "700 to 1350 nm": 19}, "mean_interband_ε2_from_800_to_2500_nm": 18}, "structure": {"cell": {"a": 17.082, "b": 3.916, "c": 7.863, "beta": 103.08}, "sites": [["Sc", "4i", 0.1716, 0, 0.5759], ["Sc", "4i", 0.1758, 0, 0.1075], ["Sc", "4i", 0.4928, 0, 0.7232], ["As", "4i", 0.3326, 0, 0.664], ["Te", "2a", 0, 0, 0], ["Se", "2c", 0, 0, 0.5], ["Se", "4i", 0.3374, 0, 0.1645]], "relaxed_in": "r²SCAN", "starting_structure": "a calculated one from the Alexandria database"}, "ground_state": {"method": "r²SCAN", "program": "dft", "energy_above_hull_meV_per_atom": 37, "magnetic_order": "none"}, "notes_on_the_results": {"notes": ["The free electrons' plasma energy is 2.98 eV (3.7 along b, 2.8 at 9° from a and 2.2 nearly perpendicular to the ab plane). The plasmon is given for light polarised in the direction in which the crystal conducts best. That polarisation's ε₁ first rises through zero at 1.65 eV, but with an ε₂ of 2.7 that is too damped to count as a plasmon. With such a loss a zero counts only if its width is under a fifth of its energy, and this one's width is 0.35 eV. The lowest zero that is sharp, or has little loss, is the plasmon at 17.74 eV.", "Up to 8 eV, the mean ε₂ of the transitions between bands has a local peak of 9.3 at 4.8 eV. For light polarised in the direction in which the crystal conducts best, the ε₂ of the transitions between bands is already over 1 at 0.3 eV, the lowest energy that is looked at, so no onset is given. A clear window, in which it stays under 1 just above the plasmon, is looked for only where the plasmon lies under 5 eV.", "At 633 nm, depending on the polarisation, the reflectance runs from 17 to 22%, a contrast of 5 points.", "Between 0.5 and 5 eV, a small sphere of it in water absorbs with its most prominent peak at 1.47 eV, where its cross-section for each volume is 37 μm² per μm³ and ε is −3.2 + 2.9i for the polarisation that absorbs most. The sphere's plasmon needs ε₁ near −3.5 and a small ε₂.", "From 5.77 eV to 6.15 eV, ε₁ is negative for one polarisation and positive for another, and that is the widest of several such stretches. But to count as hyperbolic it has to be larger in size than ε₂ in both, and no such range is 0.05 eV wide. Within that stretch it comes nearest at 5.96 eV, where ε is −0.41 + 7.0i at 36° from a and 0.63 + 7.0i at 23° from c."]}, "run_times": {"this_property": ["r²SCAN single point with independent-particle optics (12 atoms, 270 k-points, 184 bands, k·p interpolation between the k-points): 77 s on 16 vCPUs (AMD EPYC)."]}}